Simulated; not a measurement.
{"material": "amorphous La₁O₁.₂₉N₀.₁₄ on GaN", "family": "amorphous insulators on GaN and silicon carbide", "design": {"channel": "GaN", "host": "La", "guest": null, "share": 0.3, "nitrogen": 0.1}, "what": "one periodic stack of amorphous La₁O₁.₂₉N₀.₁₄ and GaN(0001), with two interfaces", "formula": "Ga120La40H18N126O60", "method": "Quenched from the melt with the learned potential PET-MAD, and partly relaxed in r²SCAN with the channel's inner planes held. The barriers use this stack's line-up, HSE06 edges for the channel, and dielectric-dependent PBE0 edges for the vibrating glass. The channel is two mirrored halves, whose backs are capped with hydrogen and face each other across a gap.", "check_against_measurements": {"summary": "Barriers for holes were compared with 18 photoemission values from three groups, mostly of simple oxides on GaN. A change of insulator within one group's values was 0.63 eV off, against 1.03 eV for predicting no change, but among the metal oxides alone it was hardly better than predicting no change. Barriers for electrons failed the same check (1.6 eV off, no better than no change), and oxynitrides, the interface's own dipole and the other properties are unchecked.", "properties": {"barrier for holes": {"bar": "missed, with an error in a change of 0.63 eV, where 0.5 was allowed and predicting no change gives 1.03", "least_change_taken_as_resolved": "0.65 eV"}}, "failed": {"barrier for electrons": "an error in a change of 1.63 eV, against a bar of 0.50 and 1.60 for predicting no change"}}, "known_limit": "Against 12 measured cases on GaN and SiC, ten of this method's conduction edges were within about 0.8 eV, as often high as low. MgO's was about 3 eV too low, and that of an oxide of Al and Ti 1.5 eV too high. So a change in the barrier for electrons between insulators was no better than predicting none.", "caveats": ["By our own rule, a cell is partly crystallised if its cations' strongest Bragg peak is over half a perfect crystal's. Glassy ones have 0.15 to 0.4 of it, and some lie between.", "The hybrid's gaps of these glasses can miss those of real films by about 2 eV either way. Silica's is 9.9 eV against a measured 8.9 (Afanas'ev and Stesmans, 2000), and MgO's barriers on GaN are 2.3 eV for holes and 0.1 for electrons, against a measured 1.2 and 2.8 (Supardan and colleagues, 2019)."], "caution": "Some of these results are doubtful; see the notes after them.", "against_photoemission": "This very pair wasn't compared. In the check's La₂O₃ on GaN, the barrier for holes is 0.97 eV below one group's measured value. Nitrogen moves the valence edge, and this design may miss by another amount.", "quench_ps": 13.8, "partly_crystallised": false, "strongest_bragg_peak_of_the_cations": 0.343, "barriers_ev": {"electrons": 0.787, "holes": -0.023}, "r2scan_gap_at_one_k_point_ev": 1.648, "largest_force_left_ev_angstrom": 0.489, "structure_from_learned_potential": {"lattice_angstrom": [[9.567, 5.524, 0.0], [-9.567, 5.524, 0.0], [0.0, 0.0, 49.677]], "sites_fractional": [["Ga", 0.9994, 0.5168, 0.5637], ["Ga", 0.148, 0.816, 0.5632], ["Ga", 0.9978, 0.9966, 0.5646], ["Ga", 0.1727, 0.3436, 0.5667], ["Ga", 0.3389, 0.6678, 0.5556], ["Ga", 0.3249, 0.1583, 0.5689], ["Ga", 0.5174, 0.4984, 0.5682], ["Ga", 0.668, 0.8309, 0.5665], ["Ga", 0.4951, 0.998, 0.5668], ["Ga", 0.6794, 0.3335, 0.5651], ["Ga", 0.855, 0.6666, 0.5627], ["Ga", 0.8422, 0.1709, 0.5661], ["N", 0.1738, 0.6662, 0.5491], ["N", 0.3241, 0.991, 0.5539], ["N", 0.1656, 0.1711, 0.554], ["N", 0.347, 0.5026, 0.5531], ["N", 0.5055, 0.8369, 0.552], ["N", 0.5006, 0.3244, 0.5547], ["N", 0.6787, 0.6677, 0.5539], ["N", 0.8319, 0.9992, 0.5526], ["N", 0.6677, 0.1605, 0.5533], ["N", 0.8297, 0.4946, 0.5483], ["N", 0.0019, 0.8412, 0.5485], ["N", 0.005, 0.3449, 0.5537], ["Ga", 0.1655, 0.6666, 0.5103], ["Ga", 0.332, 0.9994, 0.5136], ["Ga", 0.1668, 0.1666, 0.5136], ["Ga", 0.335, 0.4971, 0.5121], ["Ga", 0.5038, 0.8371, 0.5118], ["Ga", 0.5001, 0.3315, 0.514], ["Ga", 0.6683, 0.6667, 0.5135], ["Ga", 0.8334, 0.9999, 0.513], ["Ga", 0.6673, 0.1662, 0.5133], ["Ga", 0.8321, 0.4989, 0.5106], ["Ga", 0.9998, 0.8347, 0.5107], ["Ga", 0.0004, 0.3347, 0.5133], ["N", 0.0, 0.5, 0.4996], ["N", 0.1667, 0.8333, 0.4996], ["N", 0.0, 0.0, 0.4996], ["N", 0.1667, 0.3333, 0.4996], ["N", 0.3333, 0.6667, 0.4996], ["N", 0.3333, 0.1667, 0.4996], ["N", 0.5, 0.5, 0.4996], ["N", 0.6667, 0.8333, 0.4996], ["N", 0.5, 0.0, 0.4996], ["N", 0.6667, 0.3333, 0.4996], ["N", 0.8333, 0.6667, 0.4996], ["N", 0.8333, 0.1667, 0.4996], ["Ga", 0.0, 0.5, 0.4602], ["Ga", 0.1667, 0.8333, 0.4602], ["Ga", 0.0, 0.0, 0.4602], ["Ga", 0.1667, 0.3333, 0.4602], ["Ga", 0.3333, 0.6667, 0.4602], ["Ga", 0.3333, 0.1667, 0.4602], ["Ga", 0.5, 0.5, 0.4602], ["Ga", 0.6667, 0.8333, 0.4602], ["Ga", 0.5, 0.0, 0.4602], ["Ga", 0.6667, 0.3333, 0.4602], ["Ga", 0.8333, 0.6667, 0.4602], ["Ga", 0.8333, 0.1667, 0.4602], ["N", 0.1667, 0.6667, 0.4474], ["N", 0.3333, 1.0, 0.4474], ["N", 0.1667, 0.1667, 0.4474], ["N", 0.3333, 0.5, 0.4474], ["N", 0.5, 0.8333, 0.4474], ["N", 0.5, 0.3333, 0.4474], ["N", 0.6667, 0.6667, 0.4474], ["N", 0.8333, 1.0, 0.4474], ["N", 0.6667, 0.1667, 0.4474], ["N", 0.8333, 0.5, 0.4474], ["N", 0.0, 0.8333, 0.4474], ["N", 1.0, 0.3333, 0.4474], ["Ga", 0.1667, 0.6667, 0.408], ["Ga", 0.3333, 1.0, 0.408], ["Ga", 0.1667, 0.1667, 0.408], ["Ga", 0.3333, 0.5, 0.408], ["Ga", 0.5, 0.8333, 0.408], ["Ga", 0.5, 0.3333, 0.408], ["Ga", 0.6667, 0.6667, 0.408], ["Ga", 0.8333, 1.0, 0.408], ["Ga", 0.6667, 0.1667, 0.408], ["Ga", 0.8333, 0.5, 0.408], ["Ga", 0.0, 0.8333, 0.408], ["Ga", 1.0, 0.3333, 0.408], ["N", 0.0, 0.5, 0.3951], ["N", 0.1667, 0.8333, 0.3951], ["N", 0.0, 0.0, 0.3951], ["N", 0.1667, 0.3333, 0.3951], ["N", 0.3333, 0.6667, 0.3951], ["N", 0.3333, 0.1667, 0.3951], ["N", 0.5, 0.5, 0.3951], ["N", 0.6667, 0.8333, 0.3951], ["N", 0.5, 0.0, 0.3951], ["N", 0.6667, 0.3333, 0.3951], ["N", 0.8333, 0.6667, 0.3951], ["N", 0.8333, 0.1667, 0.3951], ["Ga", 0.0, 0.5, 0.3557], ["Ga", 0.1667, 0.8333, 0.3557], ["Ga", 0.0, 0.0, 0.3557], ["Ga", 0.1667, 0.3333, 0.3557], ["Ga", 0.3333, 0.6667, 0.3557], ["Ga", 0.3333, 0.1667, 0.3557], ["Ga", 0.5, 0.5, 0.3557], ["Ga", 0.6667, 0.8333, 0.3557], ["Ga", 0.5, 0.0, 0.3557], ["Ga", 0.6667, 0.3333, 0.3557], ["Ga", 0.8333, 0.6667, 0.3557], ["Ga", 0.8333, 0.1667, 0.3557], ["N", 0.1667, 0.6667, 0.3428], ["N", 0.3333, 1.0, 0.3428], ["N", 0.1667, 0.1667, 0.3428], ["N", 0.3333, 0.5, 0.3428], ["N", 0.5, 0.8333, 0.3428], ["N", 0.5, 0.3333, 0.3428], ["N", 0.6667, 0.6667, 0.3428], ["N", 0.8333, 1.0, 0.3428], ["N", 0.6667, 0.1667, 0.3428], ["N", 0.8333, 0.5, 0.3428], ["N", 0.0, 0.8333, 0.3428], ["N", 1.0, 0.3333, 0.3428], ["H", 0.3333, 1.0, 0.3223], ["H", 0.1667, 0.1667, 0.3223], ["H", 0.3333, 0.5, 0.3223], ["H", 0.5, 0.8333, 0.3223], ["H", 0.6667, 0.6667, 0.3223], ["H", 0.6667, 0.1667, 0.3223], ["H", 0.8333, 0.5, 0.3223], ["H", 0.0, 0.8333, 0.3223], ["H", 1.0, 0.3333, 0.3223], ["Ga", 0.9998, 0.5051, 0.0011], ["Ga", 0.1695, 0.8337, 0.0], ["Ga", 0.9952, 0.992, 0.9976], ["Ga", 0.1734, 0.327, 0.9982], ["Ga", 0.3287, 0.6536, 0.9995], ["Ga", 0.3376, 0.1618, 0.0], ["Ga", 0.5143, 0.4924, 0.0023], ["Ga", 0.6572, 0.8261, 0.001], ["Ga", 0.5097, 0.009, 0.9985], ["Ga", 0.6671, 0.3505, 0.0023], ["Ga", 0.8125, 0.6441, 0.0012], ["Ga", 0.841, 0.183, 0.9981], ["N", 0.1699, 0.6673, 0.013], ["N", 0.3376, 0.9973, 0.0128], ["N", 0.1639, 0.1561, 0.0116], ["N", 0.341, 0.4931, 0.0118], ["N", 0.4934, 0.8317, 0.0117], ["N", 0.4932, 0.3233, 0.0162], ["N", 0.665, 0.669, 0.0153], ["N", 0.8297, 0.0025, 0.0099], ["N", 0.6724, 0.1784, 0.0117], ["N", 0.8377, 0.4995, 0.0162], ["N", 0.9905, 0.8217, 0.0104], ["N", 0.0111, 0.3396, 0.012], ["Ga", 0.1673, 0.667, 0.0523], ["Ga", 0.3345, 0.0, 0.0521], ["Ga", 0.1667, 0.1654, 0.0515], ["Ga", 0.3341, 0.4989, 0.0519], ["Ga", 0.4983, 0.8332, 0.0517], ["Ga", 0.4987, 0.3317, 0.0541], ["Ga", 0.6667, 0.6673, 0.0537], ["Ga", 0.8333, 0.0008, 0.0512], ["Ga", 0.6675, 0.1682, 0.0518], ["Ga", 0.8343, 0.5, 0.0542], ["Ga", 0.9986, 0.8317, 0.0514], ["Ga", 0.0017, 0.3342, 0.0518], ["N", 0.0, 0.5, 0.0652], ["N", 0.1667, 0.8333, 0.0652], ["N", 0.0, 0.0, 0.0652], ["N", 0.1667, 0.3333, 0.0652], ["N", 0.3333, 0.6667, 0.0652], ["N", 0.3333, 0.1667, 0.0652], ["N", 0.5, 0.5, 0.0652], ["N", 0.6667, 0.8333, 0.0652], ["N", 0.5, 0.0, 0.0652], ["N", 0.6667, 0.3333, 0.0652], ["N", 0.8333, 0.6667, 0.0652], ["N", 0.8333, 0.1667, 0.0652], ["Ga", 0.0, 0.5, 0.1046], ["Ga", 0.1667, 0.8333, 0.1046], ["Ga", 0.0, 0.0, 0.1046], ["Ga", 0.1667, 0.3333, 0.1046], ["Ga", 0.3333, 0.6667, 0.1046], ["Ga", 0.3333, 0.1667, 0.1046], ["Ga", 0.5, 0.5, 0.1046], ["Ga", 0.6667, 0.8333, 0.1046], ["Ga", 0.5, 0.0, 0.1046], ["Ga", 0.6667, 0.3333, 0.1046], ["Ga", 0.8333, 0.6667, 0.1046], ["Ga", 0.8333, 0.1667, 0.1046], ["N", 0.1667, 0.6667, 0.1174], ["N", 0.3333, 1.0, 0.1174], ["N", 0.1667, 0.1667, 0.1174], ["N", 0.3333, 0.5, 0.1174], ["N", 0.5, 0.8333, 0.1174], ["N", 0.5, 0.3333, 0.1174], ["N", 0.6667, 0.6667, 0.1174], ["N", 0.8333, 1.0, 0.1174], ["N", 0.6667, 0.1667, 0.1174], ["N", 0.8333, 0.5, 0.1174], ["N", 0.0, 0.8333, 0.1174], ["N", 1.0, 0.3333, 0.1174], ["Ga", 0.1667, 0.6667, 0.1568], ["Ga", 0.3333, 1.0, 0.1568], ["Ga", 0.1667, 0.1667, 0.1568], ["Ga", 0.3333, 0.5, 0.1568], ["Ga", 0.5, 0.8333, 0.1568], ["Ga", 0.5, 0.3333, 0.1568], ["Ga", 0.6667, 0.6667, 0.1568], ["Ga", 0.8333, 1.0, 0.1568], ["Ga", 0.6667, 0.1667, 0.1568], ["Ga", 0.8333, 0.5, 0.1568], ["Ga", 0.0, 0.8333, 0.1568], ["Ga", 1.0, 0.3333, 0.1568], ["N", 0.0, 0.5, 0.1697], ["N", 0.1667, 0.8333, 0.1697], ["N", 0.0, 0.0, 0.1697], ["N", 0.1667, 0.3333, 0.1697], ["N", 0.3333, 0.6667, 0.1697], ["N", 0.3333, 0.1667, 0.1697], ["N", 0.5, 0.5, 0.1697], ["N", 0.6667, 0.8333, 0.1697], ["N", 0.5, 0.0, 0.1697], ["N", 0.6667, 0.3333, 0.1697], ["N", 0.8333, 0.6667, 0.1697], ["N", 0.8333, 0.1667, 0.1697], ["Ga", 0.0, 0.5, 0.2091], ["Ga", 0.1667, 0.8333, 0.2091], ["Ga", 0.0, 0.0, 0.2091], ["Ga", 0.1667, 0.3333, 0.2091], ["Ga", 0.3333, 0.6667, 0.2091], ["Ga", 0.3333, 0.1667, 0.2091], ["Ga", 0.5, 0.5, 0.2091], ["Ga", 0.6667, 0.8333, 0.2091], ["Ga", 0.5, 0.0, 0.2091], ["Ga", 0.6667, 0.3333, 0.2091], ["Ga", 0.8333, 0.6667, 0.2091], ["Ga", 0.8333, 0.1667, 0.2091], ["N", 0.1667, 0.6667, 0.222], ["N", 0.3333, 1.0, 0.222], ["N", 0.1667, 0.1667, 0.222], ["N", 0.3333, 0.5, 0.222], ["N", 0.5, 0.8333, 0.222], ["N", 0.5, 0.3333, 0.222], ["N", 0.6667, 0.6667, 0.222], ["N", 0.8333, 1.0, 0.222], ["N", 0.6667, 0.1667, 0.222], ["N", 0.8333, 0.5, 0.222], ["N", 0.0, 0.8333, 0.222], ["N", 1.0, 0.3333, 0.222], ["H", 0.3333, 1.0, 0.2425], ["H", 0.1667, 0.1667, 0.2425], ["H", 0.3333, 0.5, 0.2425], ["H", 0.5, 0.8333, 0.2425], ["H", 0.6667, 0.6667, 0.2425], ["H", 0.6667, 0.1667, 0.2425], ["H", 0.8333, 0.5, 0.2425], ["H", 0.0, 0.8333, 0.2425], ["H", 1.0, 0.3333, 0.2425], ["La", 0.5849, 0.5168, 0.8134], ["La", 0.4985, 0.0154, 0.6971], ["O", 0.8634, 0.2146, 0.9607], ["O", 0.9837, 0.956, 0.6014], ["O", 0.4573, 0.3364, 0.9169], ["La", 0.2852, 0.1678, 0.692], ["O", 0.7544, 0.3175, 0.9032], ["O", 0.1806, 0.3117, 0.9608], ["O", 0.1319, 0.6538, 0.9174], ["La", 0.6849, 0.0284, 0.6276], ["O", 0.7801, 0.9571, 0.8984], ["O", 0.54, 0.5054, 0.6053], ["O", 0.743, 0.4633, 0.6585], ["La", 0.1795, 0.7848, 0.879], ["La", 0.9544, 0.5109, 0.6298], ["O", 0.8762, 0.1652, 0.6027], ["O", 0.298, 0.2142, 0.7683], ["O", 0.7969, 0.7217, 0.7001], ["O", 0.3648, 0.8151, 0.8448], ["La", 0.3567, 0.8258, 0.943], ["O", 0.3238, 0.3879, 0.8316], ["O", 0.2847, 0.9501, 0.6735], ["O", 0.6384, 0.8117, 0.6039], ["La", 0.7863, 0.7082, 0.7512], ["O", 0.0049, 0.7519, 0.6468], ["O", 0.7592, 0.6703, 0.9184], ["O", 0.38, 0.1789, 0.9637], ["O", 0.6119, 0.1408, 0.658], ["La", 0.1917, 0.9771, 0.756], ["La", 0.7639, 0.9187, 0.813], ["La", 0.3257, 0.4247, 0.7544], ["La", 0.1611, 0.1413, 0.8151], ["O", 0.9698, 0.1251, 0.7931], ["La", 0.0326, 0.7355, 0.8085], ["O", 0.0744, 0.3255, 0.7347], ["La", 0.9278, 0.1368, 0.8721], ["O", 0.1045, 0.1911, 0.6745], ["O", 0.2226, 0.6714, 0.6272], ["La", 0.7946, 0.328, 0.6906], ["O", 0.0489, 0.8622, 0.9018], ["La", 0.8607, 0.15, 0.755], ["O", 0.1974, 0.3777, 0.6037], ["La", 0.0415, 0.5317, 0.7502], ["O", 0.6938, 0.0551, 0.8472], ["O", 0.8327, 0.9474, 0.6501], ["La", 0.0278, 0.7556, 0.6933], ["O", 0.0853, 0.9755, 0.7122], ["La", 0.5531, 0.5815, 0.9392], ["N", 0.9488, 0.9863, 0.8453], ["La", 0.7898, 0.9965, 0.9446], ["La", 0.4024, 0.7911, 0.7639], ["O", 0.3063, 0.1346, 0.6061], ["N", 0.9528, 0.6383, 0.8546], ["O", 0.425, 0.5906, 0.6653], ["O", 0.8024, 0.335, 0.7482], ["La", 0.3885, 0.4112, 0.8797], ["La", 0.2413, 0.8853, 0.6276], ["La", 0.8392, 0.7619, 0.8751], ["La", 0.0703, 0.1707, 0.6273], ["O", 0.576, 0.7207, 0.8391], ["O", 0.4214, 0.319, 0.6595], ["La", 0.9704, 0.7184, 0.9406], ["La", 0.8833, 0.9858, 0.6967], ["O", 0.9746, 0.5254, 0.9648], ["O", 0.3966, 0.9805, 0.7413], ["La", 0.5667, 0.513, 0.6843], ["O", 0.6299, 0.7906, 0.9637], ["O", 0.4461, 0.6195, 0.8997], ["N", 0.6606, 0.4872, 0.9738], ["La", 0.3879, 0.5937, 0.6218], ["O", 0.5477, 0.2403, 0.7099], ["N", 0.2164, 0.9641, 0.805], ["O", 0.2925, 0.6197, 0.7332], ["N", 0.0085, 0.7297, 0.7558], ["O", 0.183, 0.8541, 0.9628], ["O", 0.1461, 0.2572, 0.8972], ["La", 0.6052, 0.2638, 0.939], ["O", 0.4827, 0.9905, 0.604], ["La", 0.8212, 0.7688, 0.6249], ["O", 0.6036, 0.2949, 0.8134], ["La", 0.5038, 0.0506, 0.8223], ["O", 0.7456, 0.3628, 0.6005], ["O", 0.4095, 0.9131, 0.9004], ["La", 0.3292, 0.6101, 0.8244], ["O", 0.796, 0.7186, 0.8002], ["O", 0.627, 0.4973, 0.8604], ["O", 0.1935, 0.6423, 0.7911], ["O", 0.5984, 0.9892, 0.7881], ["La", 0.543, 0.2871, 0.6269], ["La", 0.0819, 0.4375, 0.9399], ["O", 0.0178, 0.5433, 0.7034], ["La", 0.7641, 0.4034, 0.8618], ["O", 0.9852, 0.9802, 0.9596], ["La", 0.5723, 0.267, 0.7586], ["O", 0.4508, 0.6245, 0.786], ["O", 0.8119, 0.9263, 0.7445], ["O", 0.3623, 0.3962, 0.7107], ["N", 0.0022, 0.6699, 0.5887], ["O", 0.2967, 0.6128, 0.9626], ["La", 0.1763, 0.4424, 0.6916], ["O", 0.5846, 0.4759, 0.7616], ["La", 0.5493, 0.8482, 0.8768], ["La", 0.2041, 0.1475, 0.9358], ["O", 0.7448, 0.0949, 0.7066], ["O", 0.5486, 0.0317, 0.961], ["O", 0.9794, 0.3619, 0.6602]]}, "structure_after_r2scan": {"lattice_angstrom": [[9.567, 5.524, 0.0], [-9.567, 5.524, 0.0], [0.0, 0.0, 49.677]], "sites_fractional": [["Ga", 0.9988, 0.5159, 0.5642], ["Ga", 0.1472, 0.8159, 0.5632], ["Ga", 0.9955, 0.9991, 0.5669], ["Ga", 0.1682, 0.3426, 0.567], ["Ga", 0.3373, 0.6676, 0.5551], ["Ga", 0.3246, 0.1574, 0.5681], ["Ga", 0.5102, 0.5008, 0.5671], ["Ga", 0.6671, 0.8334, 0.5662], ["Ga", 0.4839, 0.9878, 0.5665], ["Ga", 0.6718, 0.3335, 0.5661], ["Ga", 0.8538, 0.6667, 0.5642], ["Ga", 0.8337, 0.17, 0.5656], ["N", 0.1716, 0.6654, 0.549], ["N", 0.3207, 0.9899, 0.5528], ["N", 0.1637, 0.1708, 0.5543], ["N", 0.3412, 0.5007, 0.5522], ["N", 0.504, 0.8351, 0.5508], ["N", 0.4972, 0.327, 0.5542], ["N", 0.6773, 0.6686, 0.554], ["N", 0.8314, 0.0017, 0.5526], ["N", 0.6582, 0.1583, 0.5538], ["N", 0.8277, 0.4939, 0.5493], ["N", 0.999, 0.8425, 0.5497], ["N", 0.0003, 0.3426, 0.5534], ["Ga", 0.1652, 0.6665, 0.5103], ["Ga", 0.3317, 0.9993, 0.5133], ["Ga", 0.166, 0.1663, 0.5142], ["Ga", 0.3342, 0.4967, 0.5121], ["Ga", 0.5037, 0.8369, 0.5115], ["Ga", 0.4997, 0.3318, 0.5141], ["Ga", 0.6689, 0.6671, 0.5138], ["Ga", 0.8339, 0.0003, 0.5134], ["Ga", 0.6656, 0.1659, 0.5138], ["Ga", 0.8318, 0.4989, 0.5114], ["Ga", 0.9993, 0.8352, 0.5117], ["Ga", 0.9999, 0.3347, 0.5135], ["N", 0.0, 0.5, 0.4996], ["N", 0.1667, 0.8333, 0.4996], ["N", 0.0, 0.0, 0.4996], ["N", 0.1667, 0.3333, 0.4996], ["N", 0.3333, 0.6667, 0.4996], ["N", 0.3333, 0.1667, 0.4996], ["N", 0.5, 0.5, 0.4996], ["N", 0.6667, 0.8333, 0.4996], ["N", 0.5, 0.0, 0.4996], ["N", 0.6667, 0.3333, 0.4996], ["N", 0.8333, 0.6667, 0.4996], ["N", 0.8333, 0.1667, 0.4996], ["Ga", 0.0, 0.5, 0.4602], ["Ga", 0.1667, 0.8333, 0.4602], ["Ga", 0.0, 0.0, 0.4602], ["Ga", 0.1667, 0.3333, 0.4602], ["Ga", 0.3333, 0.6667, 0.4602], ["Ga", 0.3333, 0.1667, 0.4602], ["Ga", 0.5, 0.5, 0.4602], ["Ga", 0.6667, 0.8333, 0.4602], ["Ga", 0.5, 0.0, 0.4602], ["Ga", 0.6667, 0.3333, 0.4602], ["Ga", 0.8333, 0.6667, 0.4602], ["Ga", 0.8333, 0.1667, 0.4602], ["N", 0.1667, 0.6667, 0.4474], ["N", 0.3333, 1.0, 0.4474], ["N", 0.1667, 0.1667, 0.4474], ["N", 0.3333, 0.5, 0.4474], ["N", 0.5, 0.8333, 0.4474], ["N", 0.5, 0.3333, 0.4474], ["N", 0.6667, 0.6667, 0.4474], ["N", 0.8333, 1.0, 0.4474], ["N", 0.6667, 0.1667, 0.4474], ["N", 0.8333, 0.5, 0.4474], ["N", 0.0, 0.8333, 0.4474], ["N", 1.0, 0.3333, 0.4474], ["Ga", 0.1667, 0.6667, 0.408], ["Ga", 0.3333, 1.0, 0.408], ["Ga", 0.1667, 0.1667, 0.408], ["Ga", 0.3333, 0.5, 0.408], ["Ga", 0.5, 0.8333, 0.408], ["Ga", 0.5, 0.3333, 0.408], ["Ga", 0.6667, 0.6667, 0.408], ["Ga", 0.8333, 1.0, 0.408], ["Ga", 0.6667, 0.1667, 0.408], ["Ga", 0.8333, 0.5, 0.408], ["Ga", 0.0, 0.8333, 0.408], ["Ga", 1.0, 0.3333, 0.408], ["N", 0.0, 0.5, 0.3951], ["N", 0.1667, 0.8333, 0.3951], ["N", 0.0, 0.0, 0.3951], ["N", 0.1667, 0.3333, 0.3951], ["N", 0.3333, 0.6667, 0.3951], ["N", 0.3333, 0.1667, 0.3951], ["N", 0.5, 0.5, 0.3951], ["N", 0.6667, 0.8333, 0.3951], ["N", 0.5, 0.0, 0.3951], ["N", 0.6667, 0.3333, 0.3951], ["N", 0.8333, 0.6667, 0.3951], ["N", 0.8333, 0.1667, 0.3951], ["Ga", 0.0, 0.5, 0.3557], ["Ga", 0.1667, 0.8333, 0.3557], ["Ga", 0.0, 0.0, 0.3557], ["Ga", 0.1667, 0.3333, 0.3557], ["Ga", 0.3333, 0.6667, 0.3557], ["Ga", 0.3333, 0.1667, 0.3557], ["Ga", 0.5, 0.5, 0.3557], ["Ga", 0.6667, 0.8333, 0.3557], ["Ga", 0.5, 0.0, 0.3557], ["Ga", 0.6667, 0.3333, 0.3557], ["Ga", 0.8333, 0.6667, 0.3557], ["Ga", 0.8333, 0.1667, 0.3557], ["N", 0.1667, 0.6667, 0.3428], ["N", 0.3333, 1.0, 0.3428], ["N", 0.1667, 0.1667, 0.3428], ["N", 0.3333, 0.5, 0.3428], ["N", 0.5, 0.8333, 0.3428], ["N", 0.5, 0.3333, 0.3428], ["N", 0.6667, 0.6667, 0.3428], ["N", 0.8333, 1.0, 0.3428], ["N", 0.6667, 0.1667, 0.3428], ["N", 0.8333, 0.5, 0.3428], ["N", 0.0, 0.8333, 0.3428], ["N", 1.0, 0.3333, 0.3428], ["H", 0.3333, 1.0, 0.3223], ["H", 0.1667, 0.1667, 0.3223], ["H", 0.3333, 0.5, 0.3223], ["H", 0.5, 0.8333, 0.3223], ["H", 0.6667, 0.6667, 0.3223], ["H", 0.6667, 0.1667, 0.3223], ["H", 0.8333, 0.5, 0.3223], ["H", 0.0, 0.8333, 0.3223], ["H", 1.0, 0.3333, 0.3223], ["Ga", 0.9981, 0.5063, 0.0004], ["Ga", 0.1695, 0.833, 0.0002], ["Ga", 0.9966, 0.993, 0.9984], ["Ga", 0.1716, 0.3285, 0.9986], ["Ga", 0.3283, 0.6548, 0.9996], ["Ga", 0.3355, 0.1628, 0.9988], ["Ga", 0.5139, 0.4945, 0.0022], ["Ga", 0.6558, 0.827, 0.0017], ["Ga", 0.5063, 0.0083, 0.9981], ["Ga", 0.6663, 0.3523, 1.0], ["Ga", 0.8113, 0.6463, 0.0014], ["Ga", 0.8399, 0.1813, 0.9975], ["N", 0.1686, 0.6663, 0.0133], ["N", 0.3362, 0.9994, 0.0127], ["N", 0.1643, 0.1583, 0.0118], ["N", 0.3405, 0.4942, 0.0121], ["N", 0.492, 0.833, 0.0122], ["N", 0.4929, 0.323, 0.0153], ["N", 0.6641, 0.6704, 0.0159], ["N", 0.8296, 0.0023, 0.0103], ["N", 0.6714, 0.1788, 0.0108], ["N", 0.8352, 0.499, 0.0158], ["N", 0.9913, 0.8223, 0.0109], ["N", 0.0085, 0.3402, 0.0118], ["Ga", 0.1669, 0.6667, 0.0521], ["Ga", 0.3344, 0.0007, 0.0518], ["Ga", 0.167, 0.1658, 0.0514], ["Ga", 0.3342, 0.499, 0.0518], ["Ga", 0.4978, 0.8335, 0.0518], ["Ga", 0.4988, 0.3313, 0.0533], ["Ga", 0.6667, 0.6674, 0.0539], ["Ga", 0.8333, 0.0011, 0.0511], ["Ga", 0.6675, 0.169, 0.0511], ["Ga", 0.8337, 0.4995, 0.0537], ["Ga", 0.9985, 0.8315, 0.0514], ["Ga", 0.0013, 0.3344, 0.0514], ["N", 0.0, 0.5, 0.0652], ["N", 0.1667, 0.8333, 0.0652], ["N", 0.0, 0.0, 0.0652], ["N", 0.1667, 0.3333, 0.0652], ["N", 0.3333, 0.6667, 0.0652], ["N", 0.3333, 0.1667, 0.0652], ["N", 0.5, 0.5, 0.0652], ["N", 0.6667, 0.8333, 0.0652], ["N", 0.5, 0.0, 0.0652], ["N", 0.6667, 0.3333, 0.0652], ["N", 0.8333, 0.6667, 0.0652], ["N", 0.8333, 0.1667, 0.0652], ["Ga", 0.0, 0.5, 0.1046], ["Ga", 0.1667, 0.8333, 0.1046], ["Ga", 0.0, 0.0, 0.1046], ["Ga", 0.1667, 0.3333, 0.1046], ["Ga", 0.3333, 0.6667, 0.1046], ["Ga", 0.3333, 0.1667, 0.1046], ["Ga", 0.5, 0.5, 0.1046], ["Ga", 0.6667, 0.8333, 0.1046], ["Ga", 0.5, 0.0, 0.1046], ["Ga", 0.6667, 0.3333, 0.1046], ["Ga", 0.8333, 0.6667, 0.1046], ["Ga", 0.8333, 0.1667, 0.1046], ["N", 0.1667, 0.6667, 0.1174], ["N", 0.3333, 1.0, 0.1174], ["N", 0.1667, 0.1667, 0.1174], ["N", 0.3333, 0.5, 0.1174], ["N", 0.5, 0.8333, 0.1174], ["N", 0.5, 0.3333, 0.1174], ["N", 0.6667, 0.6667, 0.1174], ["N", 0.8333, 1.0, 0.1174], ["N", 0.6667, 0.1667, 0.1174], ["N", 0.8333, 0.5, 0.1174], ["N", 0.0, 0.8333, 0.1174], ["N", 1.0, 0.3333, 0.1174], ["Ga", 0.1667, 0.6667, 0.1568], ["Ga", 0.3333, 1.0, 0.1568], ["Ga", 0.1667, 0.1667, 0.1568], ["Ga", 0.3333, 0.5, 0.1568], ["Ga", 0.5, 0.8333, 0.1568], ["Ga", 0.5, 0.3333, 0.1568], ["Ga", 0.6667, 0.6667, 0.1568], ["Ga", 0.8333, 1.0, 0.1568], ["Ga", 0.6667, 0.1667, 0.1568], ["Ga", 0.8333, 0.5, 0.1568], ["Ga", 0.0, 0.8333, 0.1568], ["Ga", 1.0, 0.3333, 0.1568], ["N", 0.0, 0.5, 0.1697], ["N", 0.1667, 0.8333, 0.1697], ["N", 0.0, 0.0, 0.1697], ["N", 0.1667, 0.3333, 0.1697], ["N", 0.3333, 0.6667, 0.1697], ["N", 0.3333, 0.1667, 0.1697], ["N", 0.5, 0.5, 0.1697], ["N", 0.6667, 0.8333, 0.1697], ["N", 0.5, 0.0, 0.1697], ["N", 0.6667, 0.3333, 0.1697], ["N", 0.8333, 0.6667, 0.1697], ["N", 0.8333, 0.1667, 0.1697], ["Ga", 0.0, 0.5, 0.2091], ["Ga", 0.1667, 0.8333, 0.2091], ["Ga", 0.0, 0.0, 0.2091], ["Ga", 0.1667, 0.3333, 0.2091], ["Ga", 0.3333, 0.6667, 0.2091], ["Ga", 0.3333, 0.1667, 0.2091], ["Ga", 0.5, 0.5, 0.2091], ["Ga", 0.6667, 0.8333, 0.2091], ["Ga", 0.5, 0.0, 0.2091], ["Ga", 0.6667, 0.3333, 0.2091], ["Ga", 0.8333, 0.6667, 0.2091], ["Ga", 0.8333, 0.1667, 0.2091], ["N", 0.1667, 0.6667, 0.222], ["N", 0.3333, 1.0, 0.222], ["N", 0.1667, 0.1667, 0.222], ["N", 0.3333, 0.5, 0.222], ["N", 0.5, 0.8333, 0.222], ["N", 0.5, 0.3333, 0.222], ["N", 0.6667, 0.6667, 0.222], ["N", 0.8333, 1.0, 0.222], ["N", 0.6667, 0.1667, 0.222], ["N", 0.8333, 0.5, 0.222], ["N", 0.0, 0.8333, 0.222], ["N", 1.0, 0.3333, 0.222], ["H", 0.3333, 1.0, 0.2425], ["H", 0.1667, 0.1667, 0.2425], ["H", 0.3333, 0.5, 0.2425], ["H", 0.5, 0.8333, 0.2425], ["H", 0.6667, 0.6667, 0.2425], ["H", 0.6667, 0.1667, 0.2425], ["H", 0.8333, 0.5, 0.2425], ["H", 0.0, 0.8333, 0.2425], ["H", 1.0, 0.3333, 0.2425], ["La", 0.5563, 0.548, 0.8151], ["La", 0.4573, 0.0239, 0.6974], ["O", 0.8642, 0.2022, 0.9602], ["O", 0.9739, 0.972, 0.604], ["O", 0.4249, 0.3284, 0.9125], ["La", 0.2581, 0.1953, 0.6907], ["O", 0.7328, 0.3098, 0.8982], ["O", 0.1744, 0.3126, 0.9615], ["O", 0.1311, 0.6775, 0.9151], ["La", 0.6492, 0.0389, 0.6273], ["O", 0.7595, 0.9823, 0.8981], ["O", 0.5163, 0.5109, 0.604], ["O", 0.7065, 0.4776, 0.6598], ["La", 0.1718, 0.8253, 0.8794], ["La", 0.9288, 0.5251, 0.6318], ["O", 0.8452, 0.1725, 0.6025], ["O", 0.2778, 0.2491, 0.7688], ["O", 0.7782, 0.7537, 0.6995], ["O", 0.3445, 0.8477, 0.8454], ["La", 0.3522, 0.8154, 0.9409], ["O", 0.2954, 0.4185, 0.8344], ["O", 0.2469, 0.9629, 0.6741], ["O", 0.6326, 0.8227, 0.6029], ["La", 0.7586, 0.7327, 0.7515], ["O", 0.977, 0.7596, 0.6469], ["O", 0.7648, 0.7167, 0.9207], ["O", 0.3672, 0.179, 0.962], ["O", 0.5648, 0.1407, 0.6576], ["La", 0.1527, 0.0091, 0.756], ["La", 0.7424, 0.9502, 0.8134], ["La", 0.3009, 0.4567, 0.7536], ["La", 0.1309, 0.1702, 0.8165], ["O", 0.9407, 0.1484, 0.7926], ["La", 0.0086, 0.7628, 0.8092], ["O", 0.0317, 0.3462, 0.7337], ["La", 0.8916, 0.1756, 0.8738], ["O", 0.0692, 0.213, 0.6764], ["O", 0.1954, 0.6633, 0.6375], ["La", 0.7547, 0.3382, 0.6912], ["O", 0.0554, 0.9129, 0.9038], ["La", 0.8141, 0.1682, 0.7558], ["O", 0.1806, 0.3843, 0.6033], ["La", 0.0048, 0.5521, 0.7499], ["O", 0.6676, 0.0747, 0.8465], ["O", 0.808, 0.9815, 0.6507], ["La", 0.0073, 0.7804, 0.6939], ["O", 0.0583, 0.0032, 0.7121], ["La", 0.5553, 0.5879, 0.9395], ["N", 0.9252, 0.0283, 0.8468], ["La", 0.794, 0.9837, 0.9442], ["La", 0.3608, 0.8192, 0.7652], ["O", 0.3165, 0.1265, 0.6046], ["N", 0.9415, 0.6782, 0.8567], ["O", 0.4915, 0.6639, 0.6596], ["O", 0.7628, 0.3578, 0.7473], ["La", 0.3665, 0.4456, 0.8811], ["La", 0.2161, 0.8848, 0.6287], ["La", 0.839, 0.8098, 0.8764], ["La", 0.0264, 0.1913, 0.6298], ["O", 0.5421, 0.7428, 0.8393], ["O", 0.3815, 0.3523, 0.6576], ["La", 0.9742, 0.728, 0.9408], ["La", 0.8543, 0.0103, 0.6981], ["O", 0.972, 0.528, 0.9643], ["O", 0.3581, 0.0118, 0.7417], ["La", 0.5506, 0.5368, 0.6858], ["O", 0.623, 0.7891, 0.9648], ["O", 0.4341, 0.6544, 0.9038], ["N", 0.659, 0.4986, 0.9739], ["La", 0.3766, 0.6087, 0.622], ["O", 0.5101, 0.2626, 0.7083], ["N", 0.184, 0.9917, 0.8059], ["O", 0.2563, 0.6495, 0.7343], ["N", 0.9825, 0.7549, 0.7545], ["O", 0.1841, 0.846, 0.9633], ["O", 0.1146, 0.2975, 0.9016], ["La", 0.5588, 0.2161, 0.9312], ["O", 0.4393, 0.9343, 0.6024], ["La", 0.7897, 0.7895, 0.6299], ["O", 0.587, 0.3324, 0.8194], ["La", 0.4869, 0.0872, 0.8226], ["O", 0.7182, 0.3651, 0.6021], ["O", 0.4122, 0.9682, 0.9028], ["La", 0.2972, 0.6367, 0.8247], ["O", 0.7673, 0.7435, 0.8009], ["O", 0.6037, 0.5357, 0.8625], ["O", 0.1559, 0.6635, 0.7921], ["O", 0.5766, 0.0282, 0.7871], ["La", 0.515, 0.313, 0.6276], ["La", 0.0797, 0.4326, 0.9393], ["O", 0.9779, 0.5545, 0.7023], ["La", 0.7407, 0.4405, 0.8617], ["O", 0.9896, 0.9764, 0.9608], ["La", 0.5296, 0.2878, 0.7556], ["O", 0.4154, 0.6505, 0.7863], ["O", 0.7835, 0.9494, 0.7456], ["O", 0.3273, 0.4261, 0.7093], ["N", 0.0073, 0.6706, 0.5894], ["O", 0.2953, 0.6101, 0.9631], ["La", 0.1262, 0.4508, 0.6916], ["O", 0.5518, 0.5042, 0.7583], ["La", 0.5308, 0.8763, 0.8765], ["La", 0.1913, 0.1535, 0.9334], ["O", 0.7007, 0.1085, 0.709], ["O", 0.5335, 0.0249, 0.9608], ["O", 0.9306, 0.3538, 0.6592]]}, "definitions": "The barrier for holes is the channel's valence edge less the insulator's, and that for electrons is the insulator's conduction edge less the channel's. By our own rule, the glass's valence edge passes over one filled level for every 20 anions, which in oxides usually puts it 0.2 to 0.7 eV under the highest, and with nitrogen can put it further. Its conduction edge passes over up to as many empty levels that are spread over fewer than ten atoms.", "notes_on_the_results": {"caveats": ["Half or more of this design's stacks partly crystallised, so its mean barriers aren't those of a wholly amorphous insulator."]}, "run_times": ["r²SCAN and HSE06 on the channel's crystal (4 atoms): 11 s on 16 vCPUs (Intel Xeon).", "melt, quench and vibrations of the glass with PET-MAD, 6 runs (90 atoms): 1,530 to 3,086 s each on 4 vCPUs (AMD EPYC).", "r²SCAN relaxation of the glass in the DFT code, 6 runs (90 atoms): 169 to 448 s each on 16 vCPUs (AMD EPYC, Intel Xeon).", "levels of the glass in the DFT code, once with HSE06 and twice with dielectric-dependent PBE0, 6 runs (90 atoms): 265 to 980 s each on 16 vCPUs (AMD EPYC, Intel Xeon).", "melt and quench of the insulator on the channel with PET-MAD, 10 runs (274 atoms): 891 to 1,240 s each on 16 vCPUs (Intel Xeon).", "r²SCAN relaxation of the stack in the DFT code, 10 runs (364 atoms): 626 to 1,572 s each on 16 vCPUs (Intel Xeon)."]}